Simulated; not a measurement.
{"reaction": "ZnBr2 → ZnBr + Br", "what": "Loss of Br from zinc dibromide as a radical, in the gas", "about": "Each species is calculated as one uncharged molecule in vacuum, in its lowest form found, whatever its form in a real solid, liquid or vapour. Molecules are chosen to fill series, and some have never been made.", "series": ["Loss of Br from MBr2 as a radical, in the gas", "Loss of X from ZnBrX as a radical, in the gas", "Loss of X from ZnX2 as a radical, in the gas", "Loss of Br from ZnBrZ as a radical, in the gas"], "method": {"program": "The DFT code, in Gaussian basis sets, with all electrons and scalar relativity (X2C).", "structures": "Shapes, conformers and spins were searched with the learned potential OrbMol-v2. The lowest few of each spin were then relaxed in PBE0-D3(BJ), which also gave the harmonic vibrations. That used x2c-TZVPPall on C and H, and the energies' basis on other atoms.", "energies": "Single points on those structures, each with a search for lower electronic states, in x2c-TZVPPall (quadruple zeta from K on) with added diffuse functions, and with no counterpoise correction. Open shells are unrestricted, and so is a singlet where that lowers it. Each species has the spin that is lowest in ωB97M-V, which is the main method. ωB97M(2) is a double hybrid.", "CCSD(T)": "On restricted Hartree–Fock orbitals, in x2c-TZVPPall, plus MP2's change on going to x2c-QZVPPall with added diffuse functions. Hf to Hg instead have cc-pwCVTZ-PP and cc-pwCVQZ-PP, with core potentials. The valence is correlated, with any shells just under it, and the rest is frozen. It isn't extrapolated to a complete basis.", "thermal_terms": "An ideal gas at 1 bar, of rigid rotors with PBE0-D3(BJ)'s unscaled harmonic vibrations. The entropy of modes under about 100 cm⁻¹ is damped by Grimme's formula. Only one conformer counts, so entropies and free energies of floppy molecules are rough. All the methods share these terms, and the spin–orbit shift.", "charges_and_bond_orders": "Intrinsic charges and spin populations come from the DFT code's own form of intrinsic atomic orbitals, and bond orders are Wiberg–Mayer indices in similar orbitals.", "spin_orbit_coupling": "Only degenerate radicals' first-order lowering is counted, from their PBE0 orbitals, or for a free atom from the DFT code's built-in PBE atom."}, "check_against_measurements": "On 36 measured main-group bond enthalpies (nearly all to H, halogens or alkyls, and none of them to Ga or In), ωB97M-V is off by a mean of 10 kJ/mol (3.1%), and passes the marks that were set beforehand. Its changes between like molecules are 18% off, and 40 of the 40 clear ones have the right sign. The other methods' mean errors are PBE0-D3(BJ) 4.7% on 39, r²SCAN-D4 5.4% on 39, ωB97M(2) 3.3%, CCSD(T) 3.3% on 38. Cases that the two ωB97M functionals were probably fitted to don't count for those.", "check_of_the_search": "Of 139 random reactions that were searched again, with 2.5 times the effort and other random starts, 0 of 263 species and 2 of 32 saddles came out over 4 kJ/mol lower. The largest fall in a barrier was 41 kJ/mol (13%). The reaction enthalpies moved by a mean of 0.1 kJ/mol (0.04%). That leaves out 1 whose repeat hadn't ended.", "products_less_reactants": {"enthalpy_at_298_K_kJ_per_mol": {"ωB97M-V": 365.8, "PBE0-D3(BJ)": 366.6, "r²SCAN-D4": 371.0, "ωB97M(2)": 376.5, "CCSD(T)": 381.4}, "agreement": "The 5 values agree on its sign. They span 16 kJ/mol, or 4% of ωB97M-V's.", "its_parts_kJ_per_mol": {"ωB97M-V electronic energy": 383.2, "spin–orbit shift": -15.4, "PBE0-D3(BJ) zero-point energy": -3.1, "heating to 298 K": 1.2}, "PBE0-D3(BJ)_entropy_at_298_K_J_per_mol_K": 136, "ωB97M-V_Gibbs_energy_at_1_bar_kJ_per_mol": {"298 K": 325, "500 K": 296, "700 K": 268}, "D3(BJ)_dispersion's_part_of_PBE0's_value_kJ_per_mol": 3.8}, "the_broken_bond_in_PBE0-D3(BJ)": {"ligand": "Br", "distances_Å": {"Zn–Br": 2.203}, "bond_order": 0.55, "relaxed_force_constant_N_per_m": 229, "ligand's_intrinsic_charge_e": -0.63, "ligand's_Bader_charge_e": -0.49, "electronic_energy_to_part_the_unrelaxed_fragments_kJ_per_mol": 386, "their_relaxation_afterwards_kJ_per_mol": {"the rest": -4, "the ligand": 0}}, "ceilings_on_the_rate": {"method": "A rough ceiling, as no path was searched: the equilibrium constant, times the rate at which the two products would rejoin if every collision of hard spheres 5 Å across did so, and at most kT/h. A barrier to rejoining, a change of spin or the need to line up makes the real rate lower, perhaps by powers of ten. It's the forward rate alone, in the high-pressure limit, so a small molecule at a reactor's pressure can be far slower, and a surface far faster. The rates aren't checked against measurements, and an error of 10 kJ/mol changes one 8-fold at 300 °C. The methods share their entropies, whose error can be tenfold too, and isn't in the spread.", "200 °C": {"log10_of_the_rate_per_s": {"ωB97M-V": -23.4, "PBE0-D3(BJ)": -23.5, "r²SCAN-D4": -24.0, "ωB97M(2)": -24.6, "CCSD(T)": -25.1}, "spread_across_methods_in_powers_of_ten": 1.7, "in_ωB97M-V": {"set_by": "the products' parting", "ΔH_kJ_per_mol": 365, "log10_of_the_prefactor_of_exp(−ΔH/RT)_per_s": 16.9}}, "300 °C": {"log10_of_the_rate_per_s": {"ωB97M-V": -16.4, "PBE0-D3(BJ)": -16.4, "r²SCAN-D4": -16.8, "ωB97M(2)": -17.3, "CCSD(T)": -17.8}, "spread_across_methods_in_powers_of_ten": 1.4, "in_ωB97M-V": {"set_by": "the products' parting", "ΔH_kJ_per_mol": 365, "log10_of_the_prefactor_of_exp(−ΔH/RT)_per_s": 16.9}}, "400 °C": {"log10_of_the_rate_per_s": {"ωB97M-V": -11.4, "PBE0-D3(BJ)": -11.5, "r²SCAN-D4": -11.8, "ωB97M(2)": -12.2, "CCSD(T)": -12.6}, "spread_across_methods_in_powers_of_ten": 1.2, "in_ωB97M-V": {"set_by": "the products' parting", "ΔH_kJ_per_mol": 365, "log10_of_the_prefactor_of_exp(−ΔH/RT)_per_s": 16.9}}}, "species": [{"species": "ZnBr2", "name": "zinc dibromide", "formula": "Br2Zn", "spin": "singlet", "starts_relaxed": {"by the learned potential": 8, "by DFT, until clearly higher": 3}, "in_PBE0-D3(BJ)": {"bonds_to_the_centre": [{"ligand": "Br", "count": 2, "distances_Å": {"Zn–Br": 2.203}, "bond_order": 0.55, "relaxed_force_constant_N_per_m": 229, "ligand's_intrinsic_charge_e": -0.63}], "angles_degrees": {"Br–Zn–Br": [180]}, "centre's_charge_e": {"intrinsic": 1.27, "Bader": 0.97}, "dipole_moment_D": 0.0, "highest_filled_level_eV": -8.56, "orbital_gap_eV": 6.74, "zero_point_energy_kJ_per_mol": 4.8, "entropy_at_298_K_J_per_mol_K": 295, "strongest_harmonic_infrared_bands_[cm⁻¹,km/mol]": [[406, 55]], "atoms_Å": "Zn 0.000 0.000 0.000; Br -1.886 0.388 1.071; Br 1.885 -0.388 -1.071"}}, {"species": "ZnBr", "name": "zinc monobromide", "formula": "BrZn", "spin": "doublet", "⟨S²⟩_in_ωB97M-V": 0.754, "starts_relaxed": {"by the learned potential": 8, "by DFT, until clearly higher": 1}, "in_PBE0-D3(BJ)": {"bonds_to_the_centre": [{"ligand": "Br", "count": 1, "distances_Å": {"Zn–Br": 2.284}, "bond_order": 0.55, "relaxed_force_constant_N_per_m": 157, "ligand's_intrinsic_charge_e": -0.72}], "centre's_charge_e": {"intrinsic": 0.72, "Bader": 0.52}, "centre's_intrinsic_spin_population": 0.72, "dipole_moment_D": 2.51, "highest_filled_level_eV": -6.55, "orbital_gap_eV": 2.94, "zero_point_energy_kJ_per_mol": 1.6, "entropy_at_298_K_J_per_mol_K": 256, "strongest_harmonic_infrared_bands_[cm⁻¹,km/mol]": [[272, 23]], "atoms_Å": "Zn 0.000 0.000 0.000; Br 0.032 0.796 2.141"}}, {"species": "Br", "name": "bromine atom", "formula": "Br", "smiles": "[Br]", "spin": "doublet", "⟨S²⟩_in_ωB97M-V": 0.752}], "run_times": ["search over shapes, conformers and spins, with the learned potential OrbMol-v2, 2 runs (2 to 3 atoms): 7 to 10 s each on 4 vCPUs (Intel Xeon).", "PBE0-D3(BJ) relaxations and vibrations, in the DFT code, 3 runs (1 to 3 atoms): 7 to 164 s each on 4 vCPUs (AMD EPYC, Intel Xeon).", "single points in four functionals, with PBE0's charges and bond orders, in the DFT code, 3 runs (1 to 3 atoms): 12 to 58 s each on 4 vCPUs (AMD EPYC, Intel Xeon).", "CCSD(T) in a triple-zeta basis, and MP2 in a quadruple-zeta one, in the DFT code (3 atoms): 13 s on 8 vCPUs (AMD EPYC).", "CCSD(T) in a triple-zeta basis, and MP2 in a quadruple-zeta one, in the DFT code, 2 runs (1 to 2 atoms): 4 to 19 s each on 4 vCPUs (AMD EPYC).", "PBE0-D3(BJ) single points of the two unrelaxed fragments, in the DFT code (2 atoms): 8 s on 4 vCPUs (AMD EPYC)."]}